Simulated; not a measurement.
{"formula": "MnFe5", "space_group": "Cm", "property": "electric field gradients and quadrupole couplings", "method": {"name": "r²SCAN", "program": "dft", "known_error": "In our tests on 74 crystals, none a known magnet or with a U, 83 quadrupole couplings lay typically 10% from the measured ones, but small ones can be far off, and in four salts with nearly degenerate d orbitals Fe's Mössbauer splittings were mostly 1.6 to 3 times too large."}, "notes": ["The gradients are for atoms at rest. Vzz is the tensor's principal value of largest size. A coupling is the size of eQVzz/h, for the isotope's tabulated quadrupole moment Q (Stone, IAEA, INDC(NDS)-0833, 2021). A site's number counts its element's sites in the structure's order.", "The gradients are those of the magnetic state, whose order, uneven filling of the orbitals or slight distortion can give a site a gradient or an asymmetry that the structure's symmetry forbids. Where it makes a site's atoms differ, the largest is given. An NQR line leaves out the hyperfine field of that order, which would split it.", "The remaining notes are on the crystal's structure and ground state.", "r²SCAN puts the magnetic metals Cr, Fe and Co too low in energy beside many of their compounds, so one that has been made can seem unstable, most of all where that element is among its competing phases.", "r²SCAN can give a metal moments that are too large, or that the real one lacks, and can choose the wrong order."], "structure": {"cell": {"a": 9.824, "b": 2.463, "c": 6.408, "beta": 103.04}, "sites": [["Mn", "2a", 0, 0, 0], ["Fe", "2a", 0.071, 0, 0.6425], ["Fe", "2a", 0.3292, 0, 0.6586], ["Fe", "2a", 0.4052, 0, 0.3135], ["Fe", "2a", 0.6633, 0, 0.329], ["Fe", "2a", 0.739, 0, 0.9777]], "relaxed_in": "r²SCAN", "starting_structure": "a calculated one from the Alexandria database"}, "values": {"sites": {"Mn": {"Vzz_1e21_V_per_m2": 2.99, "asymmetry": 0.45, "Vzz_axis": "along b (towards a neighbouring Mn)", "isotope": "55Mn", "quadrupole_coupling_size_MHz": 23.8, "highest_NQR_line_MHz": 6.89}, "Fe1": {"Vzz_1e21_V_per_m2": -1.58, "asymmetry": 0.44}, "Fe2": {"Vzz_1e21_V_per_m2": -1.01, "asymmetry": 0.09}, "Fe3": {"Vzz_1e21_V_per_m2": -1.35, "asymmetry": 0.53}, "Fe4": {"Vzz_1e21_V_per_m2": 0.76, "asymmetry": 0.09}, "Fe5": {"Vzz_1e21_V_per_m2": -1.13, "asymmetry": 0.54}}}, "ground_state": {"method": "r²SCAN", "program": "dft", "energy_above_hull_meV_per_atom": 149, "magnetic_order": "ferromagnetic"}, "notes_on_the_results": {"notes": ["By Löwdin's projections, Mn's d orbitals hold 5.78 electrons, and dxy + dx²−y² − (dxz + dyz)/2 − dz² is +0.05, with z along the axis of Vzz. These counts move charge from anions to cations, so they compare only between sites with like neighbours, and to about 0.03 electron. A positive imbalance makes Vzz more positive, but uneven p orbitals, which aren't counted, often outweigh it.", "At Fe1, Fe2, Fe3, Fe4 and Fe5, a coarser mesh of k-points may change the gradient by up to a quarter, or by 0.04 × 10²¹ V/m² where it is small."]}, "run_times": {"this_property": ["r²SCAN single point with electric field gradients, 2 runs (6 atoms, spin-polarised): 92 s (2,700 k-points) and 4.0 min (5,880 k-points) on 16 vCPUs.", "r²SCAN single point (6 atoms, 1,152 k-points, spin-polarised): 35 s on 16 vCPUs (AMD EPYC).", "Together these used 98 vCPU-minutes."]}}